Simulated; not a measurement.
{"formula": "Ca2BiO2(AsO4)", "space_group": "Cmc2_1", "property": "point defect", "of": {"defect": "Li on Ca's site"}, "method": {"name": "HSE06 supercell at one k-point, with the atoms held where r²SCAN left them after a search in PBEsol, and corrected for its size", "program": "VASP 6.6.1, with our DFT code for the band gap and the permittivities, and pydefect 0.10.1 for the correction", "known_error": "Only two deep acceptors' levels were checked, which were 0.06 and 0.13 eV deeper than measured."}, "notes": ["Charges from +1 to −1 were calculated, in a supercell of 80 atoms whose images lie 10.5 Å apart. There, at one mean-value k-point, away from Γ, VASP relaxed ten defect structures with PBEsol, and then, with r²SCAN, the best at each charge that the defect held. A relaxation stops, often at its first step in the second functional, once it is predicted to gain under 4 meV more in the first or 8 meV in the second, and that gain is counted. One that runs out of steps may have up to 50 meV left. The size correction (after Kumagai and Oba) uses a static permittivity of 9.8 to 14.9 by axis.", "This Li has no valence electron left to give once the defect's charge is −1, so at +1 the further holes are on the host's atoms. Only the nearest neighbours are listed, so longer bonds may be left out.", "In such a compound of Bi, HSE06's gap may be too wide as well as too narrow, and the levels' depths err with it.", "The remaining notes are on the crystal's structure and ground state.", "With spin–orbit coupling a gap in r²SCAN is usually too narrow, so it needn't be nearer the real one than the gap without."], "caution": "Some of these results are doubtful; see the notes after them.", "values": {"host_band_gap_eV": 4.53, "stable_charges": null, "transition_levels": [{"charges": "+1/-1", "above_valence_band_eV": null, "below_conduction_band_eV": null}]}, "structure": {"cell": {"a": 8.872, "b": 11.927, "c": 5.553}, "sites": [["Ca", "8b", 0.1973, 0.1061, 0], ["Bi", "4a", 0, 0.4099, 0.0096], ["As", "4a", 0, 0.1821, 0.4561], ["O", "4a", 0, 0.0522, 0.3276], ["O", "4a", 0, 0.1823, 0.7599], ["O", "8b", 0.1523, 0.4977, 0.7498], ["O", "8b", 0.1566, 0.2447, 0.344]], "relaxed_in": "r²SCAN", "starting_structure": "a measured one from the Crystallography Open Database"}, "ground_state": {"method": "r²SCAN", "program": "our DFT code", "energy_above_hull_meV_per_atom": 0, "magnetic_order": "none"}, "notes_on_the_results": {"notes": ["VASP then ran HSE06 on two of the defect's structures and on the perfect cell, with the atoms held. Those are the states that were stable in r²SCAN or might become so, and the hybrid hasn't tested any other charge. The valence-band top is the perfect cell's highest level, moved by r²SCAN's step from its k-point to the true top, and the gap of 4.5 eV is HSE06's by our DFT code. These values leave out spin–orbit coupling, which narrows the ground state's gap by 0.35 eV.", "As the Fermi level rises through the gap, the defect's charge seems to go from +1 to −1. (+1/−1) isn't settled: at a charge of 0, the search for a trapped hole found only one that has at most a quarter of its orbital on any one atom, and whose depth this method can't give. Such a carrier can still be a small polaron that one atom shares with its neighbours. By r²SCAN or r²SCAN+rVV10, with the self-interaction taken out, most that we examined had over two thirds of their orbital on seven atoms. Whatever that state's energy, the charges +1 and −1 cross 0.77 eV above the valence-band top and 3.76 eV below the conduction-band bottom, so the acceptor level is at least that deep. The charge of +1 may not be stable at all, since the state at a charge of 0 may lie lower.", "Counting from the valence-band top, the study from r²SCAN's energies, in the same gap, has (+1/−1) unsettled at 0.65 eV.", "At a charge of −1, it has 5 O at 2.03 to 2.69 Å, where Ca had 7 O at 2.29 to 2.75 Å (of which 2 O are now 3.21 to 3.32 Å away), and lies 0.5 Å off the site. At a charge of +1, it has 5 O at 1.92 to 2.41 Å, where Ca had 7 O at 2.29 to 2.75 Å (of which 2 O are now 3.21 to 3.44 Å away), and lies 0.7 Å off the site, and one O atom has moved 1.3 Å off its site, and two O have formed a bond of 1.49 Å.", "The remaining notes are on the crystal's structure and ground state.", "Without spin–orbit coupling, a wide gap in r²SCAN of an oxide of Bi is typically within about 10% of the measured edge of absorption."]}, "run_times": {"this_property": ["Our DFT code, r²SCAN single point (20 atoms, 36 k-points): 14 s on 4 vCPUs (AMD EPYC).", "Our DFT code, HSE06 single point with band energies (20 atoms, 36 k-points, bands at 2 k-points): 82 s on 16 vCPUs (AMD EPYC).", "Our DFT code, r²SCAN single point with band energies (20 atoms, 64 k-points, bands at 4 k-points): 23 s on 4 vCPUs (AMD EPYC).", "Our DFT code, r²SCAN DFPT Γ-point phonons, permittivity and Born charges with their ground state (20 atoms, 36 k-points, further k-points of its own for the field's response): 98 s on 4 vCPUs (AMD EPYC 9R45).", "pydefect, finite-size charge corrections, 22 runs: 2 to 5 s each on 4 vCPUs, summing to 61 s.", "Its runs, timed or not, include those on the perfect crystal, and the semilocal search for the defect's structures."]}}